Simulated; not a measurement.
{"formula": "Pd9AuIn2", "space_group": "P4/mmm", "property": "relaxed structure and formation energy", "method": {"name": "r²SCAN", "program": "dft", "known_error": "On alloys and other crystals with few anions or none in our tests, it missed measured formation enthalpies by 0.05 eV per atom and volumes by 1.5% on average. Its competing phases and elements may have used any of our builds. Put on one zero, their energies agreed within 0.13 meV per atom in nine of ten, but about one magnetic run in fifty ended in another state."}, "notes": ["A learned potential took the relaxation's first steps, and DFT finished it. No distortion of lower symmetry was looked for, except any that an order of spins or orbitals brings, so the crystal may be unstable against one.", "The values with spin–orbit coupling rest on a further run, with no atom moved. All the others leave it out.", "The hull is built from a list of measured and predicted phases of these elements, in the same method. Most of those were relaxed by a learned potential and then loosely by DFT, which in a few left the potential's cell as it was.", "In our tests the cohesive energies of 22 transition metals missed by 0.4 eV per atom on average, and a compound carries its elements' errors in proportion.", "The states at the Fermi level are averaged over about 0.1 eV.", "A label such as Pd1 counts that element's sites, in the structure's order.", "The formation energy is relative to fcc Pd (ferromagnetic in r²SCAN, unlike the real metal; the moments lower that metal by about 10 meV per Pd atom), fcc Au and tetragonal In.", "Our list of phases has no other structure of this formula, so none was compared."], "structure": {"cell": {"a": 4.009, "c": 11.806}, "sites": [["Pd", "1a", 0, 0, 0], ["Pd", "2e", 0, 0.5, 0.5], ["Pd", "2g", 0, 0, 0.3324], ["Pd", "4i", 0, 0.5, 0.1663], ["Au", "1c", 0.5, 0.5, 0], ["In", "2h", 0.5, 0.5, 0.3323]], "relaxed_in": "r²SCAN", "before_relaxation": {"source": "a calculated one from the Alexandria database", "space_group": "P4/mmm", "cell": {"a": 4.035, "c": 12.009}, "sites": [["Pd", "1a", 0, 0, 0], ["Pd", "2e", 0, 0.5, 0.5], ["Pd", "2g", 0, 0, 0.3326], ["Pd", "4i", 0, 0.5, 0.1659], ["Au", "1c", 0.5, 0.5, 0], ["In", "2h", 0.5, 0.5, 0.332]]}}, "values": {"formation_energy_eV_per_atom": -0.343, "energy_above_hull_meV_per_atom": 21, "cohesive_energy_eV_per_atom": 4.1, "band_gap_eV": 0.0, "states_at_fermi_level_per_eV_per_atom": 0.75, "unenhanced_sommerfeld_coefficient_mJ_per_K2_per_mol_of_atoms": 1.77, "density_g_per_cm3": 12.12, "volume_Å3_per_atom": 15.81, "magnetic_order": "none", "formation_energy_with_spin_orbit_eV_per_atom": -0.344, "band_gap_with_spin_orbit_eV": 0.0, "states_at_fermi_level_with_spin_orbit_per_eV_per_atom": 0.72, "dimensions_of_bonding": 3, "is_polar": false, "nearest_neighbours_Å": {"Pd–In": 2.8, "Pd–Pd": 2.8, "Pd–Au": 2.81}, "neighbours": {"Pd1": "8 Pd at 2.81 Å and 4 Au at 2.83 Å [cuboctahedron]", "Pd2": "8 Pd (4 at 2.82 and 4 at 2.83 Å) and 4 In at 2.82 Å [cuboctahedron]", "Pd3": "8 Pd (4 at 2.80 and 4 at 2.82 Å) and 4 In at 2.83 Å [cuboctahedron]", "Pd4": "2 In at 2.80 Å, 8 Pd (2 at 2.80, 2 at 2.81 and 4 at 2.83 Å) and 2 Au at 2.81 Å [cuboctahedron]", "Au": "12 Pd (8 at 2.81 and 4 at 2.83 Å) [cuboctahedron]", "In": "12 Pd (4 at 2.80, 4 at 2.82 and 4 at 2.83 Å) [cuboctahedron]"}, "shortest_distances_of_other_pairs_Å": {"Au–In": 3.92, "In–In": 3.96}, "lowest_mixture_of_other_formulas": [{"formula": "Pd4In", "space_group": "I4/m", "share_of_atoms": 0.833, "formation_energy_eV_per_atom": -0.414, "structure_is_from": "our own calculations"}, {"formula": "PdAu", "space_group": "I4_1/amd", "share_of_atoms": 0.167, "formation_energy_eV_per_atom": -0.111, "structure_is_from": "our own calculations"}], "energy_above_that_mixture_meV_per_atom": 21}, "notes_on_the_results": {"notes": ["The relaxed crystal is itself among the listed phases, one from Alexandria.", "No lower state came from starting with parallel or opposed spins."]}, "run_times": {"relaxation_and_ground_state": ["The learned potential PET-MAD, first guess at the structure, which DFT may not use (12 atoms): 15 s on 4 vCPUs (AMD EPYC).", "r²SCAN single point, 11 runs (12 atoms): from 23 s (196 k-points, light settings) to 74 s (243 k-points, spin-polarised, light settings) on 4 vCPUs (Intel Xeon), summing to 8.1 min.", "r²SCAN single point, 2 runs (spin-polarised, light settings): 9 s (12 atoms, 243 k-points) and 12 s (24 atoms, 98 k-points) on 16 vCPUs (AMD EPYC).", "r²SCAN relaxation (12 atoms, 196 k-points, 5 steps): 6 s on 16 vCPUs (AMD EPYC).", "r²SCAN single point with band energies (12 atoms, 256 k-points, bands at 115 k-points): 9 s on 16 vCPUs (AMD EPYC).", "r²SCAN single point with density of states (12 atoms, 147 k-points, 1,176-point k-mesh for the density of states): 10 s on 16 vCPUs (Intel Xeon).", "r²SCAN+SOC single point with density of states (12 atoms, 147 k-points, 1,176-point k-mesh for the density of states): 19 s on 16 vCPUs (AMD EPYC).", "Together these used 51 vCPU-minutes."]}}